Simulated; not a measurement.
{"material": "amorphous Hf₁O₁.₂₂N₀.₅₂ on monolayer MoS₂", "family": "amorphous insulators on monolayer channels", "design": {"channel": "MoS2", "host": "Hf", "guest": null, "share": 0.3, "nitrogen": 0.3}, "what": "one periodic stack of amorphous Hf₁O₁.₂₂N₀.₅₂ and monolayer MoS₂, with two interfaces", "formula": "Hf41Mo12H8N22O53S24", "method": "A stack is periodic, with one perfect trigonal prismatic sheet of 12 formula units between the two faces of a film of the insulator. The film was melted and quenched alone by the learned potential PET-MAD, with every mass set to 25 u, and four hydrogens on each face, which extra anions balance (two H₂O in an oxide). Restraints kept it within 21 Å, the anions apart, and each hydrogen on an anion near its face. That potential, with D3's dispersion, laid the sheet on the film and set the stack's height. Then r²SCAN+rVV10 relaxed its atoms for up to about eight steps at Γ, and r²SCAN at one other k-point lined up the sheet and the film's middle by the potentials at their atoms. The insulator's edges are medians over 6 cells of the glass alone, which PET-MAD quenched and r²SCAN relaxed. They are from PBE0 with 1/ε∞ of exact exchange, in one snapshot of PET-MAD's zero-point and 300 K vibrations. The sheet is cut from the 2H crystal, as r²SCAN+rVV10 relaxes that. Its edges are the free sheet's in HSE06, each moved as spin–orbit coupling moves r²SCAN's. The code is our DFT code, but for the crystal, the spin–orbit shifts and the glass's ε∞, which are VASP's.", "check_against_measurements": {"summary": "This method failed its check, against 20 barriers for holes by photoemission on MoS₂ and WS₂ of one or more layers. A change of insulator was 1.31 eV off (root mean square), where 0.5 was allowed and predicting no change gives 1.28. The values were 1.0 eV off, and the worst, one each of TiO₂ and ZnO, 2.5 eV. Three changes of channel on silica were 0.95 eV off, against 0.57. Six conduction edges by internal photoemission were from 0.4 eV too low to 1.4 eV too high. These figures are from before hydrogen was tethered to the anions in the melt. The channel's gap, which the barrier for electrons subtracts, is unchecked, as are the density, the permittivity and the bonds.", "properties": {}}, "caveats": ["The barriers rest on the dipoles of the film's faces, which the potential and the assumed amount of hydrogen set, and the standard errors leave that out. The potential feels no long-range field, and nothing keeps a film unpolarised. So a stack's barriers are for the film's middle, between faces whose own can differ by 2 eV. An insulator that is grown on a sheet may meet it quite differently, and its screening of the sheet's gap isn't included.", "A stack has a gap if r²SCAN gives it over 0.3 eV at its one k-point. The others are averaged in, and the mean is unsound if they are the majority.", "By our own rule, a cell is partly crystallised if its cations' strongest Bragg peak is over half a perfect crystal's. Glassy ones have 0.15 to 0.4 of it, and some lie between.", "The hybrid's gaps of these glasses can miss those of real films by about 2 eV either way. Silica's is 9.9 eV against a measured 8.9 (Afanas'ev and Stesmans, 2000).", "The quick quench leaves defects in some films, such as molecules of water, or silicon with under four anions."], "against_photoemission": "This very pair wasn't compared. In the check's HfO₂ on multilayer MoS₂, the barrier for holes is 0.19 eV above the median of 2 series of measurements (whose values span 0.2 eV). Nitrogen moves the valence edge, and this design may miss by another amount.", "this_stack": {"electron_barrier_ev": 2.044, "hole_barrier_ev": 0.178, "r2scan_gap_at_one_k_point_ev": 1.446}, "mean_of_all_stacks": {"electron_barrier_ev": 1.967, "hole_barrier_ev": 0.253, "percent_with_a_gap": 100.0}, "partly_crystallised": false, "strongest_bragg_peak_of_the_cations": 0.274, "closest_pair_across_without_hydrogen": {"atoms": "S–O", "angstrom": 3.18}, "hydrogens_on_no_anion": 0, "oxygens_with_two_or_more_hydrogens": 0, "quench_ps": 13.8, "structure_from_learned_potential": {"lattice_angstrom": [[11.0, 0.0, 0.0], [-5.5, 9.526, 0.0], [0.0, 0.0, 27.942]], "sites_fractional": [["Mo", 0.167, 0.6729, 0.0598], ["S", 0.8339, 0.3395, 0.0041], ["S", 0.8343, 0.3404, 0.1142], ["Mo", 0.3333, 0.0058, 0.0603], ["S", 0.001, 0.674, 0.0042], ["S", 0.0003, 0.6725, 0.1154], ["Mo", 0.167, 0.1726, 0.0606], ["S", 0.8339, 0.8392, 0.0045], ["S", 0.8328, 0.839, 0.1157], ["Mo", 0.334, 0.506, 0.0599], ["S", 0.0008, 0.1716, 0.0045], ["S", 0.9997, 0.1726, 0.1157], ["Mo", 0.4997, 0.8388, 0.0598], ["S", 0.168, 0.5065, 0.0041], ["S", 0.1672, 0.5063, 0.1153], ["Mo", 0.5004, 0.3394, 0.0599], ["S", 0.1667, 0.0068, 0.0057], ["S", 0.1669, 0.006, 0.1162], ["Mo", 0.6668, 0.6725, 0.0599], ["S", 0.3333, 0.3387, 0.0046], ["S", 0.3345, 0.3402, 0.1158], ["Mo", 0.8333, 0.0054, 0.06], ["S", 0.5003, 0.6725, 0.0043], ["S", 0.5002, 0.6728, 0.1155], ["Mo", 0.666, 0.1716, 0.0595], ["S", 0.3335, 0.8397, 0.0044], ["S", 0.3334, 0.8389, 0.1156], ["Mo", 0.8337, 0.5073, 0.0595], ["S", 0.4991, 0.1723, 0.0043], ["S", 0.5007, 0.1732, 0.1155], ["Mo", 0.0001, 0.8392, 0.0604], ["S", 0.6665, 0.5062, 0.0041], ["S", 0.6672, 0.5064, 0.1154], ["Mo", 0.0014, 0.3391, 0.0595], ["S", 0.6666, 0.005, 0.0041], ["S", 0.6661, 0.0055, 0.1154], ["N", 0.3798, 0.5547, 0.451], ["O", 0.2004, 0.3445, 0.7732], ["O", 0.2512, 0.537, 0.7115], ["Hf", 0.7888, 0.4897, 0.5335], ["Hf", 0.6337, 0.997, 0.7245], ["Hf", 0.6844, 0.0255, 0.5376], ["Hf", 0.5533, 0.8424, 0.3189], ["O", 0.5141, 0.8375, 0.5192], ["Hf", 0.352, 0.9184, 0.3806], ["Hf", 0.6023, 0.7667, 0.6445], ["O", 0.9306, 0.4399, 0.7562], ["O", 0.3112, 0.0531, 0.5037], ["O", 0.517, 0.5585, 0.6739], ["Hf", 0.3106, 0.3564, 0.421], ["O", 0.0494, 0.9928, 0.5709], ["Hf", 0.1677, 0.8951, 0.5576], ["O", 0.2129, 0.4853, 0.5373], ["N", 0.5016, 0.1405, 0.3939], ["N", 0.4388, 0.6139, 0.3341], ["O", 0.7909, 0.5844, 0.4121], ["Hf", 0.6723, 0.1016, 0.3932], ["N", 0.0954, 0.1032, 0.2979], ["Hf", 0.3661, 0.4223, 0.7209], ["Hf", 0.6353, 0.4775, 0.6462], ["O", 0.7376, 0.9383, 0.7793], ["O", 0.9923, 0.3249, 0.4533], ["O", 0.7537, 0.9417, 0.5906], ["Hf", 0.4658, 0.1726, 0.7413], ["O", 0.8861, 0.7692, 0.7326], ["N", 0.0351, 0.8333, 0.4925], ["Hf", 0.4656, 0.2216, 0.5384], ["O", 0.7592, 0.6525, 0.5157], ["N", 0.826, 0.5304, 0.676], ["Hf", 0.6242, 0.358, 0.4273], ["N", 0.6567, 0.3245, 0.4955], ["N", 0.9668, 0.9591, 0.4157], ["Hf", 0.4159, 0.2093, 0.3415], ["O", 0.2757, 0.2646, 0.6793], ["O", 0.0598, 0.0289, 0.7928], ["Hf", 0.9222, 0.9775, 0.7418], ["Hf", 0.1608, 0.0305, 0.4565], ["Hf", 0.1922, 0.1581, 0.6179], ["O", 0.4241, 0.9728, 0.7011], ["O", 0.7556, 0.2166, 0.2183], ["Hf", 0.7589, 0.3085, 0.6975], ["Hf", 0.3508, 0.7082, 0.5679], ["Hf", 0.7281, 0.2563, 0.2825], ["O", 0.2402, 0.1506, 0.3925], ["O", 0.1792, 0.3971, 0.3755], ["O", 0.9633, 0.3706, 0.6668], ["O", 0.0184, 0.9938, 0.6694], ["O", 0.8766, 0.145, 0.3858], ["Hf", 0.9758, 0.3575, 0.3795], ["O", 0.4722, 0.3553, 0.7571], ["Hf", 0.2815, 0.6144, 0.3815], ["Hf", 0.9362, 0.7799, 0.6595], ["O", 0.4314, 0.3413, 0.4799], ["Hf", 0.1616, 0.9407, 0.8221], ["N", 0.5614, 0.2691, 0.6703], ["N", 0.1071, 0.7162, 0.6926], ["O", 0.0688, 0.5758, 0.3956], ["O", 0.5005, 0.7823, 0.7111], ["O", 0.3314, 0.2967, 0.5669], ["Hf", 0.6235, 0.6149, 0.3575], ["Hf", 0.1233, 0.7126, 0.4621], ["O", 0.6589, 0.0696, 0.3155], ["O", 0.6168, 0.4134, 0.5788], ["O", 0.5527, 0.2605, 0.2899], ["N", 0.4872, 0.3976, 0.3816], ["Hf", 0.4958, 0.0664, 0.6337], ["N", 0.647, 0.1785, 0.7534], ["N", 0.9332, 0.1628, 0.7228], ["O", 0.2272, 0.76, 0.5285], ["Hf", 0.0814, 0.9656, 0.3507], ["O", 0.901, 0.4217, 0.5755], ["O", 0.4769, 0.6189, 0.5723], ["Hf", 0.0053, 0.559, 0.6318], ["Hf", 0.853, 0.8291, 0.5598], ["O", 0.7058, 0.8058, 0.3237], ["N", 0.544, 0.8887, 0.3865], ["O", 0.7548, 0.9166, 0.6852], ["Hf", 0.381, 0.4653, 0.5246], ["Hf", 0.3119, 0.7419, 0.6826], ["N", 0.7522, 0.7117, 0.6225], ["O", 0.6951, 0.0444, 0.4615], ["N", 0.3191, 0.7631, 0.4345], ["O", 0.7231, 0.5443, 0.318], ["O", 0.1693, 0.8799, 0.4115], ["N", 0.3194, 0.057, 0.6014], ["O", 0.9706, 0.5339, 0.4929], ["O", 0.812, 0.9109, 0.4979], ["Hf", 0.8873, 0.1175, 0.6501], ["Hf", 0.8427, 0.7735, 0.4514], ["Hf", 0.9692, 0.64, 0.7461], ["N", 0.7027, 0.1212, 0.6601], ["Hf", 0.0083, 0.3815, 0.5221], ["Hf", 0.9218, 0.106, 0.4553], ["O", 0.9986, 0.7701, 0.3305], ["O", 0.0674, 0.7421, 0.8037], ["O", 0.2085, 0.6164, 0.6226], ["Hf", 0.8951, 0.5731, 0.3473], ["O", 0.7749, 0.3282, 0.3988], ["N", 0.1885, 0.9624, 0.8937], ["N", 0.4562, 0.8426, 0.6223], ["O", 0.3215, 0.7708, 0.3317], ["O", 0.1385, 0.2012, 0.4703], ["O", 0.2794, 0.0023, 0.3285], ["O", 0.654, 0.7249, 0.4218], ["O", 0.8879, 0.1725, 0.5274], ["O", 0.0556, 0.2242, 0.6104], ["O", 0.5794, 0.1164, 0.5635], ["Hf", 0.5149, 0.7789, 0.4514], ["O", 0.3381, 0.0441, 0.7907], ["N", 0.0018, 0.7287, 0.5959], ["Hf", 0.056, 0.374, 0.7315], ["N", 0.9087, 0.406, 0.316], ["H", 0.1065, 0.0875, 0.2628], ["H", 0.7863, 0.2466, 0.1861], ["H", 0.0457, 0.1597, 0.2999], ["H", 0.3794, 0.5376, 0.3097], ["H", 0.1706, 0.2521, 0.7866], ["H", 0.6805, 0.848, 0.7939], ["H", 0.1231, 0.894, 0.9186], ["H", 0.2725, 0.0401, 0.9109]]}, "structure_after_r2scan": {"lattice_angstrom": [[11.0, 0.0, 0.0], [-5.5, 9.526, 0.0], [0.0, 0.0, 27.942]], "sites_fractional": [["Mo", 0.2495, 0.7372, 0.0636], ["S", 0.9161, 0.4038, 0.0078], ["S", 0.9165, 0.4038, 0.1192], ["Mo", 0.4164, 0.0706, 0.0637], ["S", 0.0827, 0.7371, 0.0078], ["S", 0.083, 0.7373, 0.1195], ["Mo", 0.2496, 0.2373, 0.0638], ["S", 0.9164, 0.9036, 0.0077], ["S", 0.9163, 0.904, 0.1195], ["Mo", 0.4163, 0.5705, 0.0636], ["S", 0.0832, 0.2372, 0.0077], ["S", 0.0824, 0.237, 0.1195], ["Mo", 0.5828, 0.9036, 0.0635], ["S", 0.2497, 0.5706, 0.0077], ["S", 0.2496, 0.5705, 0.1195], ["Mo", 0.5829, 0.4037, 0.0637], ["S", 0.2499, 0.0711, 0.008], ["S", 0.2497, 0.0706, 0.1197], ["Mo", 0.7497, 0.7371, 0.0637], ["S", 0.4162, 0.4037, 0.0078], ["S", 0.4164, 0.4039, 0.1196], ["Mo", 0.9162, 0.0703, 0.0634], ["S", 0.583, 0.7369, 0.0077], ["S", 0.5829, 0.7372, 0.1195], ["Mo", 0.7491, 0.2367, 0.0636], ["S", 0.416, 0.9039, 0.0077], ["S", 0.4164, 0.9037, 0.1195], ["Mo", 0.9162, 0.5707, 0.0637], ["S", 0.5827, 0.237, 0.0077], ["S", 0.5828, 0.2371, 0.1195], ["Mo", 0.083, 0.9039, 0.0637], ["S", 0.7496, 0.5704, 0.0078], ["S", 0.7495, 0.5704, 0.1196], ["Mo", 0.0832, 0.4038, 0.0635], ["S", 0.7493, 0.0703, 0.0075], ["S", 0.7494, 0.0697, 0.1192], ["N", 0.3564, 0.533, 0.449], ["O", 0.1839, 0.3429, 0.7739], ["O", 0.2192, 0.51, 0.7065], ["Hf", 0.7633, 0.4684, 0.5305], ["Hf", 0.5866, 0.9695, 0.7242], ["Hf", 0.6586, 0.0018, 0.5361], ["Hf", 0.5308, 0.8251, 0.3169], ["O", 0.4866, 0.817, 0.5172], ["Hf", 0.33, 0.901, 0.3794], ["Hf", 0.579, 0.7506, 0.6447], ["O", 0.8937, 0.4108, 0.7555], ["O", 0.289, 0.029, 0.5031], ["O", 0.4899, 0.5382, 0.6713], ["Hf", 0.286, 0.3352, 0.4188], ["O", 0.0272, 0.9728, 0.566], ["Hf", 0.1403, 0.8676, 0.5569], ["O", 0.1841, 0.4601, 0.5355], ["N", 0.478, 0.1204, 0.3919], ["N", 0.4155, 0.593, 0.3319], ["O", 0.7658, 0.5659, 0.4097], ["Hf", 0.648, 0.0821, 0.392], ["N", 0.1579, 0.1382, 0.3057], ["Hf", 0.3377, 0.4029, 0.7173], ["Hf", 0.6077, 0.4572, 0.6436], ["O", 0.6928, 0.914, 0.7787], ["O", 0.967, 0.3047, 0.4515], ["O", 0.7256, 0.9185, 0.5895], ["Hf", 0.4238, 0.154, 0.7355], ["O", 0.8638, 0.7519, 0.7309], ["N", 0.0101, 0.8091, 0.4906], ["Hf", 0.4442, 0.2013, 0.5359], ["O", 0.7348, 0.6329, 0.5145], ["N", 0.7955, 0.5068, 0.6751], ["Hf", 0.5906, 0.3286, 0.4243], ["N", 0.631, 0.302, 0.4931], ["N", 0.9444, 0.9412, 0.4151], ["Hf", 0.3797, 0.1893, 0.3359], ["O", 0.2529, 0.2377, 0.678], ["O", 0.9872, 0.9761, 0.8035], ["Hf", 0.8776, 0.9477, 0.7455], ["Hf", 0.1379, 0.0128, 0.4586], ["Hf", 0.1633, 0.1334, 0.6157], ["O", 0.3888, 0.9453, 0.6983], ["O", 0.7381, 0.2222, 0.2142], ["Hf", 0.7238, 0.2833, 0.698], ["Hf", 0.3253, 0.684, 0.5653], ["Hf", 0.7008, 0.2394, 0.2811], ["O", 0.2215, 0.1264, 0.3957], ["O", 0.1549, 0.3757, 0.3733], ["O", 0.9295, 0.3405, 0.6664], ["O", 0.985, 0.9724, 0.6633], ["O", 0.8529, 0.1256, 0.3841], ["Hf", 0.9508, 0.3373, 0.3781], ["O", 0.4457, 0.3395, 0.7544], ["Hf", 0.2579, 0.5943, 0.3788], ["Hf", 0.9122, 0.7619, 0.6588], ["O", 0.4036, 0.3144, 0.4768], ["Hf", 0.1192, 0.9118, 0.8207], ["N", 0.5317, 0.2463, 0.6671], ["N", 0.0751, 0.6869, 0.6926], ["O", 0.0455, 0.5562, 0.3929], ["O", 0.4649, 0.7544, 0.7091], ["O", 0.3068, 0.2718, 0.5651], ["Hf", 0.6001, 0.5962, 0.3552], ["Hf", 0.0982, 0.6902, 0.4601], ["O", 0.6347, 0.0509, 0.3125], ["O", 0.5935, 0.3931, 0.5763], ["O", 0.5223, 0.2381, 0.2869], ["N", 0.4595, 0.3751, 0.3779], ["Hf", 0.468, 0.0415, 0.631], ["N", 0.6008, 0.1521, 0.7524], ["N", 0.9352, 0.1462, 0.7228], ["O", 0.2009, 0.7354, 0.5261], ["Hf", 0.0638, 0.9454, 0.3532], ["O", 0.8738, 0.3998, 0.5736], ["O", 0.4499, 0.5935, 0.5679], ["Hf", 0.9729, 0.5323, 0.6308], ["Hf", 0.8272, 0.8083, 0.5591], ["O", 0.6814, 0.7847, 0.3206], ["N", 0.5243, 0.8693, 0.3844], ["O", 0.724, 0.8984, 0.6886], ["Hf", 0.3504, 0.4383, 0.5224], ["Hf", 0.2789, 0.7157, 0.6796], ["N", 0.7278, 0.6943, 0.6224], ["O", 0.669, 0.0232, 0.4597], ["N", 0.2952, 0.742, 0.4321], ["O", 0.6994, 0.5242, 0.3153], ["O", 0.1451, 0.8627, 0.41], ["N", 0.2885, 0.028, 0.6014], ["O", 0.9451, 0.5118, 0.4907], ["O", 0.7846, 0.8889, 0.4961], ["Hf", 0.8689, 0.1032, 0.6525], ["Hf", 0.8171, 0.7524, 0.45], ["Hf", 0.9346, 0.6129, 0.7453], ["N", 0.674, 0.0956, 0.6628], ["Hf", 0.9803, 0.3577, 0.5206], ["Hf", 0.8955, 0.0849, 0.4537], ["O", 0.9715, 0.7535, 0.3299], ["O", 0.0331, 0.7139, 0.8033], ["O", 0.1776, 0.5977, 0.6193], ["Hf", 0.8682, 0.5535, 0.3465], ["O", 0.7517, 0.3106, 0.3974], ["N", 0.1791, 0.9469, 0.8908], ["N", 0.431, 0.8188, 0.6198], ["O", 0.303, 0.7533, 0.3299], ["O", 0.1109, 0.1807, 0.4709], ["O", 0.2567, 0.976, 0.3275], ["O", 0.6301, 0.7057, 0.4194], ["O", 0.8606, 0.1497, 0.5255], ["O", 0.0305, 0.2053, 0.6089], ["O", 0.5548, 0.0946, 0.5622], ["Hf", 0.4914, 0.7592, 0.4496], ["O", 0.2756, 0.0227, 0.7802], ["N", 0.9721, 0.7044, 0.5948], ["Hf", 0.0289, 0.3553, 0.731], ["N", 0.8802, 0.3846, 0.3145], ["H", 0.1481, 0.1191, 0.2698], ["H", 0.8233, 0.2764, 0.1964], ["H", 0.1273, 0.2103, 0.3116], ["H", 0.3577, 0.5182, 0.307], ["H", 0.1604, 0.258, 0.7911], ["H", 0.6906, 0.9245, 0.813], ["H", 0.1235, 0.8903, 0.9195], ["H", 0.2717, 0.0261, 0.9029]]}, "definitions": "The barrier for holes is the channel's valence edge less the insulator's, and that for electrons is the insulator's conduction edge less the channel's. By our own rule, the glass's valence edge passes over one filled level for every 20 anions, which in oxides usually puts it 0.2 to 0.7 eV under the highest, and with nitrogen can put it further. Its conduction edge passes over up to as many empty levels that are spread over fewer than ten atoms.", "run_times": ["r²SCAN and HSE06 on the channel in our DFT code, 2 runs (3 to 12 atoms): 8 to 30 s each on 16 vCPUs (AMD EPYC, Intel Xeon).", "melt, quench and vibrations of the glass with PET-MAD, 6 runs (104 atoms): 945 to 2,884 s each on 4 vCPUs (AMD EPYC, Intel Xeon).", "r²SCAN relaxation of the glass in our DFT code, 6 runs (104 atoms): 218 to 362 s each on 16 vCPUs (AMD EPYC, Intel Xeon).", "levels of the glass in our DFT code, once with HSE06 and twice with dielectric-dependent PBE0, 6 runs (104 atoms): 527 to 971 s each on 16 vCPUs (AMD EPYC, Intel Xeon).", "melt and quench of the film with PET-MAD, 16 runs (124 atoms): 1,357 to 2,282 s each on 4 vCPUs (AMD EPYC).", "relaxation of the sheet on the film with PET-MAD and D3, 16 runs (160 atoms): 443 to 785 s each on 4 vCPUs (AMD EPYC).", "r²SCAN+rVV10 relaxation of the stack in our DFT code, 16 runs (160 atoms): 95 to 432 s each on 16 vCPUs (AMD EPYC, Intel Xeon)."]}